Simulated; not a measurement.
{"what": "The least recoil energy that knocks Al(OH) off a surface, as in sputtering and in the ion step of plasma atomic layer etching", "surface": "AlN(10-10), with one OH on each top Al and one H on each top N", "kick": "It's given to the group Al(OH), led by its Al, along the outward normal. All its atoms get the same velocity, whereas a real collision usually hits one. Of a recoil of the Al alone, only 61% would be the motion of the group as a whole, so its threshold could be quite different.", "series": "Other records change the material, its ending, the modifier, its coverage, the kicked atoms or the angle.", "method": "Born–Oppenheimer molecular dynamics in plane-wave PAW DFT, with r²SCAN in VASP, a cutoff of 400 eV and no dipole correction. It has Γ alone, Gaussian smearing of 0.08 eV, whose free energy it follows, and the PAW files Al, H, N and O.", "search": "The kicked atoms are given one common velocity, and the rest start still, at 0 K. Velocity Verlet moves them on VASP's forces, with no thermostat and a time step that keeps each move under about 0.1 Å. As bonds stretch, the electrons are solved again from spin-polarised starts, and a lower state is taken. A trial near the threshold then goes back to about where that state became the lower. The energy that it still gains is added to the outward motion of the kicked atoms and their ligands. A trial ends once the leading atom has turned back, or has come clear, with whatever it carries, by 2.5 Å more than the covalent radii's sum and at least 4 Å, or by 0.8 Å less once it's over the whole slab and pulled by under 0.2 eV/Å. One that does neither in 1.6 ps or 700 steps, or that nears the slab's next image, counts as not leaving. One that is clear counts as leaving if it has energy to spare. That is its kinetic energy along the normal, less the binding that remains and the numerical drift of the total energy, of which a hot molecule, or one with atoms that weren't kicked, is charged only its rise's share. The binding comes from the slab and the fragment calculated apart, each neutral and as it stands. Kicks are tried until one that takes it off and one that doesn't lie within 6%. That assumes that a stronger kick never does less, which can fail where the atom runs into others or can take them with it. Where that seemed likely, a weaker kick was tried too.", "limits": "This is one site and one direction, and counts only the first flight. What leaves is taken to be neutral, and the electrons stay in their lowest state that was found. Their total spin is free to change, which a real flight may be too quick for, and would then cost more. There are no vibrations, which would spread the threshold, and no spin–orbit coupling, which would lower it for a heavy open-shell atom. It isn't the ion energy at which sputtering begins, since an ion passes on only part of its energy, and that has to be turned outwards.", "check_against_measurements": "Three thresholds in r²SCAN were checked against electron-beam damage. A threshold's largest part is the energy to free an atom, which was checked by 24 elements' cohesive energies, without zero-point or spin–orbit terms. In r²SCAN those are a mean of 0.36 eV (6%) off, and the differences between elements 0.51 eV (25%), of which 94% have the right sign. The three thresholds meet the marks that were set beforehand, and those differences miss theirs, of 20%. Neither check has a surface of this sort, so it's unchecked.", "slab": "Al₄₈H₂₄N₄₈O₁₂, over 93 Å². The slab was cut from the bulk crystal, with 4 bilayers and the same ending on its back. That and the lowest 2 bilayers are held. The best arrangements from annealing with the learned potential PET-MAD-S were at most 0.01 eV lower in DFT. A search found a rearranged form of the unmodified surface that r²SCAN+rVV10 puts 1.34 eV a cell lower, which wasn't used. Its lattice is r²SCAN+rVV10's, from our DFT code. Its free atoms were relaxed in r²SCAN in VASP, to a largest force of 0.03 eV/Å.", "threshold_in_r²SCAN": {"eV": 15.2, "between_eV": [14.76, 15.55], "found": "as the middle of those two kicks, to within 2.6%", "the_Al_leaves_just_above_it_as": "Al(OH)", "ratio_to_the_frozen_removal_energy": 1.55}, "the_kicked_atoms": {"about": "In r²SCAN, before the kick. Bonds are judged by distance, up to 1.25 times the covalent radii's sum, but none is counted between a compound's cations, and only one for an H on a non-metal. Bader's charges scatter by about 0.1 e between like atoms.", "kicked_mass_Da": 44.0, "depth_of_the_Al_under_the_highest_atom_Å": 2.16, "bonds_to_the_rest_Å": {"Al–N": [1.89, 1.89, 1.9]}, "bonds_within_the_group_Å": {"Al–O": [1.73], "O–H": [0.97]}, "Bader_charges_e": {"the_kicked_Al": 2.42, "the_whole_group": 1.6, "mean_of_the_atoms_that_hold_it": {"N": -2.28}}, "the_slab's_gap_on_these_k_points_eV": 5.14}, "frozen_removal_energy": {"about": "The energy to take the kicked atoms far away with every atom frozen, theirs and the slab's, as single points on the r²SCAN structure. The slab and the free atoms are each neutral, and each the lowest that a few starting spins led to. The other methods start from r²SCAN's electronic states, and only rVV10 has long-range dispersion. Nothing relaxes, so it's more than a desorption energy.", "eV": {"r²SCAN": 9.78, "r²SCAN+rVV10": 10.04, "PBEsol": 9.64, "RPBE": 8.31, "HSE06": 9.72}, "the_methods": "agree that it costs energy", "spread_eV": 1.73, "spread_%_of_r²SCAN's": 17.7, "moments_in_r²SCAN_μB": {"free Al(OH)": 0, "the slab that is left": 2.0}}, "trials_in_r²SCAN": [{"kick_eV": 13.99, "outcome": "the Al turned back", "after_fs": 107, "steps_calculated": 74, "highest_rise_of_the_group's_centre_Å": 2.94, "drift_of_the_total_energy_%_of_the_kick": 2.1}, {"kick_eV": 14.76, "outcome": "the Al turned back", "after_fs": 115, "steps_calculated": 80, "highest_rise_of_the_group's_centre_Å": 3.06, "gained_by_changes_of_spin_state_eV": 0.03, "drift_of_the_total_energy_%_of_the_kick": 2.0}, {"kick_eV": 15.55, "outcome": "Al(OH) leaves", "after_fs": 107, "steps_calculated": 83, "highest_rise_of_the_group's_centre_Å": 4.05, "kinetic_energy_along_the_normal_eV": 0.94, "binding_that_remains_eV": 0.07, "spare_eV": 0.74, "gained_by_changes_of_spin_state_eV": 0.02, "drift_of_the_total_energy_%_of_the_kick": 1.5}, {"kick_eV": 17.49, "outcome": "Al(OH) leaves", "after_fs": 78, "steps_calculated": 59, "highest_rise_of_the_group's_centre_Å": 4.21, "kinetic_energy_along_the_normal_eV": 3.58, "binding_that_remains_eV": 0.06, "spare_eV": 3.43, "gained_by_changes_of_spin_state_eV": 0.01, "drift_of_the_total_energy_%_of_the_kick": 0.6}], "the_slowest_flight_that_left": {"about": "In r²SCAN, after the kick of 15.55 eV. The rise, the kinetic energy and the pull are along the normal, for the centre of mass of the kicked atoms with any ligands that hung on them, less any that have broken away. Their moment is that within the PAW spheres, which hold only part of it.", "columns": ["fs", "rise_Å", "kinetic_energy_eV", "the_cell's_potential_energy_eV", "pull_back_eV_per_Å", "moment_μB"], "rows": [[6.57, 0.53, 13.9, 1.6, 5.44, 0.0], [13.5, 1.04, 10.7, 4.34, 6.6, 0.0], [21.32, 1.53, 7.55, 7.2, 6.0, 0.0], [31.78, 2.07, 4.64, 9.5, 4.83, 0.0], [43.78, 2.55, 2.88, 10.68, 2.91, 0.14], [58.78, 3.01, 1.7, 11.63, 1.97, 0.23], [79.76, 3.51, 0.97, 12.28, 0.59, 0.15], [104.53, 4.01, 0.94, 11.02, 0.02, 0.0]], "hardest_pull_eV_per_Å": 6.62, "at_a_rise_of_Å": 0.96, "as_Al(OH)_comes_clear": {"angle_from_the_normal_deg": 42, "kinetic_energy_of_its_sideways_motion_eV": 0.76, "kinetic_energy_of_its_rotation_and_vibration_eV": 0.06, "kinetic_energy_of_the_slab_eV": 2.95, "largest_move_of_an_atom_of_the_slab_Å": 1.03}}, "tests_of_the_method": {"The frozen removal energy in r²SCAN on a shifted 2×2 mesh": {"eV": 9.81, "difference_eV": 0.04, "difference_%": 0.4}}, "structure": {"about": "In Å, with atoms counted from 0.", "cell": [[10.556, 0.0, 0.0], [-4.685, 8.773, 0.0], [0.0, 0.0, 27.3]], "symbols": ["Al", "Al", "Al", "Al", "Al", "Al", "N", "N", "N", "N", "N", "N", "Al", "Al", "Al", "Al", "Al", "Al", "N", "N", "N", "N", "N", "N", "Al", "Al", "Al", "Al", "Al", "Al", "N", "N", "N", "N", "N", "N", "Al", "Al", "Al", "Al", "Al", "Al", "N", "N", "N", "N", "N", "N", "Al", "Al", "Al", "Al", "Al", "Al", "N", "N", "N", "N", "N", "N", "Al", "Al", "Al", "Al", "Al", "Al", "N", "N", "N", "N", "N", "N", "Al", "Al", "Al", "Al", "Al", "Al", "N", "N", "N", "N", "N", "N", "Al", "Al", "Al", "Al", "Al", "Al", "N", "N", "N", "N", "N", "N", "O", "H", "O", "H", "O", "H", "O", "H", "O", "H", "O", "H", "H", "H", "H", "H", "H", "H", "O", "H", "O", "H", "O", "H", "O", "H", "O", "H", "O", "H", "H", "H", "H", "H", "H", "H"], "positions": [[4.12, 2.172, 4.15], [1.777, 6.558, 4.15], [6.857, 3.634, 4.15], [4.515, 8.02, 4.15], [-0.961, 5.096, 4.15], [1.382, 0.71, 4.15], [3.225, 3.842, 4.241], [0.882, 8.228, 4.241], [5.963, 5.304, 4.241], [8.305, 0.917, 4.241], [-1.856, 6.766, 4.241], [0.487, 2.38, 4.241], [4.293, 5.137, 5.088], [6.636, 0.75, 5.088], [-3.525, 6.599, 5.088], [-1.182, 2.212, 5.088], [-0.787, 8.061, 5.088], [1.556, 3.675, 5.088], [3.409, 6.792, 5.072], [5.751, 2.406, 5.072], [6.147, 8.254, 5.072], [8.489, 3.868, 5.072], [3.014, 0.944, 5.072], [0.671, 5.33, 5.072], [5.475, 2.924, 6.861], [3.133, 7.31, 6.861], [-2.343, 4.386, 6.861], [0.0, -0.001, 6.861], [0.395, 5.848, 6.861], [2.738, 1.462, 6.861], [4.582, 4.599, 6.868], [6.924, 0.212, 6.868], [-3.237, 6.061, 6.868], [-0.894, 1.675, 6.868], [-0.499, 7.523, 6.868], [1.844, 3.137, 6.868], [5.673, 5.849, 7.768], [8.015, 1.463, 7.768], [-2.145, 7.311, 7.768], [0.197, 2.925, 7.768], [5.278, 0.0, 7.768], [2.935, 4.387, 7.768], [4.778, 7.523, 7.762], [7.121, 3.137, 7.762], [1.645, 0.212, 7.762], [-0.697, 4.599, 7.762], [4.383, 1.674, 7.762], [2.041, 6.061, 7.762], [6.843, 3.656, 9.552], [4.501, 8.042, 9.552], [-0.974, 5.118, 9.552], [1.368, 0.731, 9.552], [1.763, 6.58, 9.552], [4.106, 2.194, 9.552], [5.95, 5.33, 9.558], [8.292, 0.943, 9.558], [-1.868, 6.792, 9.558], [0.475, 2.406, 9.558], [0.87, 8.254, 9.558], [3.212, 3.868, 9.558], [-3.514, 6.579, 10.459], [-1.171, 2.193, 10.459], [-0.776, 8.042, 10.459], [1.567, 3.655, 10.459], [6.646, 0.731, 10.459], [4.304, 5.118, 10.459], [6.147, 8.254, 10.452], [-2.066, 3.867, 10.452], [3.014, 0.943, 10.452], [0.672, 5.329, 10.452], [5.752, 2.405, 10.452], [3.409, 6.792, 10.452], [-2.354, 4.406, 12.232], [-0.011, 0.02, 12.232], [0.384, 5.869, 12.231], [2.727, 1.482, 12.232], [3.122, 7.331, 12.231], [5.465, 2.944, 12.232], [-3.238, 6.062, 12.247], [-0.895, 1.675, 12.247], [-0.5, 7.524, 12.247], [1.843, 3.137, 12.247], [6.923, 0.213, 12.247], [4.58, 4.599, 12.247], [-2.137, 7.288, 13.168], [0.206, 2.902, 13.168], [0.601, 8.75, 13.168], [2.944, 4.364, 13.168], [8.024, 1.439, 13.168], [5.681, 5.826, 13.168], [1.66, 0.187, 13.078], [-0.683, 4.573, 13.078], [4.397, 1.649, 13.079], [2.055, 6.036, 13.077], [7.135, 3.111, 13.078], [4.792, 7.498, 13.077], [-1.941, 6.727, 14.798], [-1.23, 7.125, 15.319], [0.4, 2.341, 14.798], [1.109, 2.739, 15.321], [0.794, 8.186, 14.797], [1.501, 8.582, 15.324], [3.135, 3.802, 14.797], [3.84, 4.203, 15.324], [8.219, 0.877, 14.797], [8.927, 1.275, 15.321], [5.873, 5.266, 14.798], [6.58, 5.664, 15.322], [1.459, 0.533, 14.027], [-0.882, 4.92, 14.027], [4.197, 1.997, 14.027], [1.854, 6.383, 14.026], [6.935, 3.459, 14.027], [4.592, 7.845, 14.026], [4.482, 1.697, 2.521], [3.759, 1.331, 2.0], [2.139, 6.083, 2.521], [1.415, 5.717, 2.001], [7.219, 3.159, 2.521], [6.495, 2.793, 2.001], [4.877, 7.546, 2.521], [4.154, 7.18, 2.0], [-0.599, 4.622, 2.521], [-1.322, 4.256, 2.0], [1.744, 0.235, 2.521], [-3.665, 8.642, 2.001], [3.048, 4.2, 3.295], [0.706, 8.587, 3.295], [5.787, 5.662, 3.295], [8.129, 1.276, 3.295], [-2.032, 7.125, 3.295], [0.311, 2.738, 3.295]], "held_atoms": [0, 1, 2, 3, 4, 5, 6, 7, 8, 9, 10, 11, 12, 13, 14, 15, 16, 17, 18, 19, 20, 21, 22, 23, 24, 25, 26, 27, 28, 29, 30, 31, 32, 33, 34, 35, 36, 37, 38, 39, 40, 41, 42, 43, 44, 45, 46, 47, 114, 115, 116, 117, 118, 119, 120, 121, 122, 123, 124, 125, 126, 127, 128, 129, 130, 131], "kicked_atoms": [84, 96, 97], "direction_of_the_kick": [0, 0, 1], "moves_of_over_0.2_Å_by_the_end_of_the_trial_at_15.55_eV": {"Al 61": [0.08, -0.13, 0.13], "Al 73": [-0.05, -0.11, 0.24], "Al 75": [0.1, -0.01, 0.22], "N 78": [-0.27, -0.25, -0.06], "N 80": [0.36, 0.04, -0.08], "Al 84": [-0.22, 1.25, 4.02], "Al 85": [0.03, -0.04, 0.19], "Al 86": [0.03, -0.05, 0.23], "Al 89": [-0.04, -0.05, 0.21], "N 90": [-0.07, 0.12, 0.21], "N 92": [0.1, -0.04, 0.27], "N 95": [-0.04, -0.11, 0.26], "O 96": [-0.56, 1.38, 4.1], "H 97": [-1.79, 0.35, 4.08], "O 98": [-0.11, 0.45, 0.27], "H 99": [0.02, 0.18, 0.19], "O 100": [-0.31, 0.04, 0.23], "H 101": [-0.32, -0.13, 0.33], "H 103": [-0.43, 0.19, 0.26], "O 106": [0.0, 0.13, 0.24], "H 107": [-0.1, 0.38, 0.11], "H 108": [0.52, -0.89, -0.04], "H 110": [0.11, -0.03, 0.26], "H 113": [-0.08, -0.07, 0.23]}}, "run_times": ["r²SCAN relaxation in VASP (132 atoms): 186 s on 32 vCPUs (AMD EPYC).", "single point in VASP (r²SCAN), 6 runs (129 to 132 atoms): 58 to 685 s each on 32 vCPUs (AMD EPYC, Intel Xeon).", "single points of a free atom or molecule in VASP, in several spin states (r²SCAN), 3 runs (3 atoms): 34 to 42 s each on 16 vCPUs (AMD EPYC, Intel Xeon).", "a leg of a r²SCAN trajectory in VASP, 5 runs (132 atoms): 1,882 to 5,045 s each on 32 vCPUs (AMD EPYC, Intel Xeon).", "single points in VASP (r²SCAN, r²SCAN+rVV10, PBEsol, RPBE), 2 runs (129 to 132 atoms): 137 to 231 s each on 32 vCPUs (AMD EPYC).", "single points of a free atom or molecule in VASP, in several spin states (r²SCAN, r²SCAN+rVV10, PBEsol, RPBE) (3 atoms): 53 s on 16 vCPUs (Intel Xeon).", "r²SCAN single point in VASP, with Bader's charges by critic2 (132 atoms): 99 s on 32 vCPUs (Intel Xeon).", "single points in VASP (r²SCAN, HSE06), 2 runs (129 to 132 atoms): 372 to 542 s each on 32 vCPUs (AMD EPYC).", "single points of a free atom or molecule in VASP, in several spin states (r²SCAN, HSE06) (3 atoms): 67 s on 16 vCPUs (AMD EPYC)."]}